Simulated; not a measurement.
{"material": "amorphous Si₅₈Y₃₇Al₅ oxynitride with 23% N", "family": "silicate, aluminate and oxynitride glasses", "design": {"Al": 5, "Mg": 0, "Sr": 0, "La": 0, "Y": 37, "Sc": 0, "Ta": 0, "Ti": 0, "nitrogen": 23}, "nominal_atomic_percent": {"Si": 22.26, "Y": 14.2, "Al": 1.92, "O": 47.45, "N": 14.17}, "method": "A learned potential (a NEP fitted to r²SCAN) cooled 16 melts of about 400 atoms from 3923 K at 7 K/ps in LAMMPS. Anions were kept from pairing in the melts, and any percentage of N in the name is of the anions. The densities and neighbours are the potential's, at 300 K, over the 16 that stayed amorphous. The mean coordination counts the anions around a cation, which lie within 2.4 Å of Al, 2.1 Å of Si and 3 Å of Y, or 0.1 Å more for nitrogen. The neighbours are counted in the same way. The rest are means over small cells, which the potential quenched faster. r²SCAN in the DFT code relaxed the atoms without spin, in a cell whose volume the potential had set, and HSE06 was run on the result. A gap lies between a cell's highest filled and lowest empty levels at Γ, so tail and defect states count. The formation energy is from the elements' crystals and O₂ and N₂ molecules, with no correction. The quench is many orders of magnitude faster than any real melt's, and the glass has no hydrogen or pores, so a deposited film may be denser or lighter. This composition may crystallise, unmix or lose nitrogen when it is really melted.", "check_against_measurements": {"summary": "This method's density was compared with 56 measurements on bulk silicate, aluminate and oxynitride glasses, of which 23 were new after the potential's last refit. It was 4% low on average and 11% low at worst, in the only glass with Ta, and a change between two glasses was off by 3.7% (root mean square). Only one glass had Ti, and every one with nitrogen also had Mg, Sr, Sc, Y or La. The number density is the same quantity over the known mean mass, so it has the same errors. No deposited film was compared, and nor was any gap, formation energy or coordination number.", "properties": {"density": {"bar": "met", "least_change_taken_as_resolved": "8%"}, "number density": {"bar": "met", "least_change_taken_as_resolved": "8%"}}}, "density_g_per_cm3": {"mean": 3.689, "standard_error": 0.008}, "atoms_per_nm3": {"mean": 76.663, "standard_error": 0.159}, "mean_coordination": {"mean": 4.989, "standard_error": 0.008}, "formation_energy_ev_per_atom": {"mean": -2.796, "standard_error": 0.012}, "r2scan_gap_ev": {"mean": 3.725, "standard_error": 0.09}, "hse06_gap_ev": {"mean": 4.627, "standard_error": 0.102}, "each_glass_density_g_per_cm3": [3.656, 3.727, 3.713, 3.641, 3.655, 3.678, 3.741, 3.71, 3.714, 3.706, 3.669, 3.66, 3.727, 3.673, 3.674, 3.675], "neighbours": {"Al": {"O": {"number": 3.309, "distance_angstrom": 1.8}, "N": {"number": 0.862, "distance_angstrom": 1.894}}, "Si": {"O": {"number": 2.612, "distance_angstrom": 1.65}, "N": {"number": 1.392, "distance_angstrom": 1.719}}, "Y": {"O": {"number": 5.429, "distance_angstrom": 2.382}, "N": {"number": 1.213, "distance_angstrom": 2.512}}}, "small_cells": {"asked": 6, "relaxed": 6, "with_hse06": 6, "whose_relaxation_ended_early": 0, "with_crystalline_order": 0}, "run_times": ["a learned potential's quench at 7 K/ps in LAMMPS, 4 melts to a run, 4 runs (399 to 401 atoms): 4,493 to 4,525 s each on 4 vCPUs (AMD EPYC).", "a learned potential's quench of 6 small cells in LAMMPS (78 atoms): 238 s on 4 vCPUs (AMD EPYC).", "r²SCAN relaxation, 6 runs (78 to 81 atoms): 26 to 62 s each on 16 vCPUs (AMD EPYC, Intel Xeon).", "r²SCAN single point, 6 runs (78 to 81 atoms): 9 to 22 s each on 16 vCPUs (AMD EPYC, Intel Xeon).", "HSE06 single point, 6 runs (78 to 81 atoms): 28 to 82 s each on 16 vCPUs (AMD EPYC, Intel Xeon)."]}